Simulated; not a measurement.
{"formula": "Mg3ZnO4", "space_group": "Cmmm", "property": "point defect", "of": {"defect": "Cr on Mg's site", "site": ["Mg", "2a", 0, 0, 0]}, "method": {"name": "r²SCAN supercell at one k-point, searched from several starting structures in PBEsol, corrected for its size, and set against HSE06's band edges", "program": "VASP 6.6.1, with our DFT code for the band edges and the permittivity, and pydefect 0.10.1 for the correction", "known_error": "Twenty-nine levels of Ti to Cu, nearly all in tetrahedral semiconductors, were 0.2 eV from measured ones on average, but both in gaps of over 3.5 eV were 0.8 too high; formation energies were 0.5 eV off for Schottky and Frenkel pairs, nearly all in halides, and a like calculation of neutral oxygen vacancies was 0.8 eV off."}, "notes": ["Only the nearest neighbours are listed, so longer bonds may be left out.", "The remaining notes are on the crystal's structure and ground state.", "The gap in r²SCAN is typically 20 to 30% too narrow, by our tests."], "caution": "Some of these results are doubtful; see the notes after them.", "values": {"stable_charges": null, "transition_levels": null, "formation_energy_with_fermi_level_at_valence_band_top_eV": null, "formation_energy_with_fermi_level_in_mid_gap_eV": null}, "structure": {"cell": {"a": 5.965, "b": 8.44, "c": 2.987}, "sites": [["Mg", "2a", 0, 0, 0], ["Mg", "4f", 0.25, 0.25, 0.5], ["Zn", "2b", 0.5, 0, 0], ["O", "4h", 0.2452, 0, 0.5], ["O", "4i", 0, 0.2473, 0]], "relaxed_in": "r²SCAN", "starting_structure": "a calculated one from the Alexandria database"}, "ground_state": {"method": "r²SCAN", "program": "our DFT code", "energy_above_hull_meV_per_atom": 24, "magnetic_order": "none"}, "notes_on_the_results": {"notes": ["Charges from +4 to 0 were calculated, in a supercell of 96 atoms whose images lie 10.3 Å apart. There, at one mean-value k-point, away from Γ, VASP relaxed 31 defect structures with PBEsol, and then, with r²SCAN, the best at each charge that the defect held. A relaxation stops, often at its first step in the second functional, once it is predicted to gain under 4 meV more in the first or 8 meV in the second, and that gain is counted. One that runs out of steps may have up to 50 meV left. The size correction (after Kumagai and Oba) uses a static permittivity of 12.0 to 12.8 by axis. Of two sites it is on the one that is lowest at a charge of +4, by 0.53 eV in PBEsol. Its other charges were started only there, and on another site its levels may differ.", "The band edges are HSE06's, by our DFT code, 5.3 eV apart. Aligned by the mean electrostatic potential, HSE06's valence-band top lies 0.94 eV below r²SCAN's, and its conduction-band bottom 0.16 eV above r²SCAN's, whose gap is 4.19 eV with the supercell's settings. Unless it is said below, a deep level stays put while those edges move, so its depth changes by that edge's shift.", "The defect's levels aren't settled, since at a charge of +2 a run didn't finish or didn't settle.", "The study goes on without counting those runs of the defect, so none of the numbers below is settled. As the Fermi level rises through the gap, the defect's charge goes from +3 to +2, then +1, then 0. (+3/+2) lies 0.38 eV above the valence-band top and 4.91 eV below the conduction-band bottom. (+2/+1) lies 1.24 eV above the valence-band top and 4.05 eV below the conduction-band bottom. (+1/0) lies 4.74 eV above the valence-band top and 0.55 eV below the conduction-band bottom.", "At a charge of +3, with one unpaired electron and 76% of the atoms' spin on one Cr, it has 6 O at 1.84 to 1.93 Å, where Mg had 6 O at 2.09 Å. At a charge of +2, with two unpaired electrons and 90% of the atoms' spin on one Cr, it has 6 O at 1.92 to 1.99 Å, where Mg had 6 O at 2.09 Å. At a charge of +1, with three unpaired electrons and 97% of the atoms' spin on one Cr, it has 6 O at 2.02 Å, where Mg had 6 O at 2.09 Å. At a charge of 0, with four unpaired electrons and 95% of the atoms' spin on one Cr, it has 6 O at 2.08 to 2.26 Å, where Mg had 6 O at 2.09 Å.", "Formation energy, not settled: −0.25 eV with the Fermi level in mid-gap (−4.52 eV at the valence-band top and 1.84 eV at the conduction-band bottom), under the conditions of growth that favour the defect most, with chemical potentials, counted from the elements at 0 K, of −1.43 eV for Cr and −2.67 eV for Mg, in equilibrium with elemental Zn, solid MgO from the Materials Project, solid ZnO from the Materials Project and solid ZnCr₂O₄ from the Materials Project. Where the energy is below zero, the defect would form until it had moved the Fermi level. These energies put the crystal 24 meV per atom above its competing phases of other formulas, which is within the functional's error, so it is taken as level with them, which narrows the chemical potentials' range or fixes them.", "At a charge of +2 the defect can capture an electron from the conduction-band bottom, which frees 4.05 eV. Its luminescence isn't settled, since its levels aren't, so these numbers are only for information. The atoms then move, by 1.2 amu^½ Å in mass-weighted distance, and give 0.99 eV to phonons, so the emission peaks at 3.06 eV. Of that relaxation, 0.42 eV is the correction for the cell's size, mostly for the ions' polarisation beyond it. The motion and its forces are only those within the cell. By the forces that set off that motion, the phonons' mean energy is 77 meV, and so the Huang–Rhys factor is 13. That makes the band 0.65 eV wide at half its height in the cold, and 0.68 eV at 300 K. The two states' parabolas cross 2.4 eV up, which is the classical barrier to capture without light. Any error in HSE06's gap passes into these energies.", "At a charge of +2 and 0 at least one starting structure didn't settle, or rearranged the whole cell, and is left out. Where Cr has a partly filled d or f shell, its levels are less sure, since r²SCAN misplaces such a shell. No run was made at a negative charge, since the search stops where PBEsol shows no level of the defect's own for more electrons, so such a state isn't ruled out.", "Another form of this crystal is 1 meV per atom lower, so this one may be unstable to a distortion that this supercell can't hold."]}, "run_times": {"this_property": ["Our DFT code, r²SCAN single point (8 atoms, 120 k-points): 3 s on 4 vCPUs (AMD EPYC).", "Our DFT code, HSE06 single point with band energies (8 atoms, 105 k-points, bands at 4 k-points): 17 s on 16 vCPUs (Intel Xeon).", "Our DFT code, r²SCAN single point with band energies (8 atoms, 250 k-points, bands at 4 k-points): 4 s on 4 vCPUs (AMD EPYC).", "Our DFT code, r²SCAN DFPT Γ-point phonons, permittivity and Born charges with their ground state (8 atoms, 120 k-points, further k-points of its own for the field's response): 10 s on 16 vCPUs (AMD EPYC).", "pydefect, finite-size charge corrections, 25 runs: 1 to 4 s each on 4 vCPUs, summing to 60 s.", "Its runs, timed or not, include those on the perfect crystal, and any on an element, but not those behind its hull of competing phases."]}}